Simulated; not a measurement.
{"series": "The ions of SiMe₄₋ₙ(OMe)ₙ, in the gas", "what_changes": "the number of Me ligands that OMe replaces, n", "about": "These values are gathered from the members' own records, and the series may have further members that aren't given here. A pair of members is compared in the methods that have both. The methods disagree on it if two put it in opposite orders, each by more than any stated margin, and it's otherwise too close to tell if one is within that margin. Signs are counted likewise. A percentage is null where the mean size is within the margin. Agreement between methods doesn't show that they're right.", "quantities": [{"quantity": "the vertical ionisation energy, in eV", "methods_and_checks": ["Single points in PySCF, in a triple-zeta basis with diffuse functions (quadruple zeta for CCSD(T)), on ωB97X-D3(BJ) structures, with a shared spin–orbit shift and, unless the value is vertical, zero-point energy. A member may never have been made. The check that follows covers only the members that are marked as within it. On 58 measured vertical ionisation energies of main-group molecules (all closed-shell, and mostly halides, hydrides and organics), ωB97M-V is off by a mean of 0.14 eV (1.3%), which passes the limit of 3% that was set beforehand, as do its trends."], "members": [{"member": "SiMe4", "ωB97M-V": 10.4, "PBE0-D3(BJ)": 10.12, "r²SCAN-D4": 9.9, "B2GP-PLYP-D3(BJ)": 10.42, "CCSD(T)": 10.64}, {"member": "SiMe3(OMe)", "ωB97M-V": 9.8, "PBE0-D3(BJ)": 9.49, "r²SCAN-D4": 9.27, "B2GP-PLYP-D3(BJ)": 9.97, "CCSD(T)": 10.02}, {"member": "SiMe2(OMe)2", "ωB97M-V": 10.06, "PBE0-D3(BJ)": 9.65, "r²SCAN-D4": 9.31, "B2GP-PLYP-D3(BJ)": 9.98, "CCSD(T)": 10.29}, {"member": "SiMe(OMe)3", "ωB97M-V": 10.29, "PBE0-D3(BJ)": 9.81, "r²SCAN-D4": 9.39, "B2GP-PLYP-D3(BJ)": 10.24, "CCSD(T)": 10.54}, {"member": "Si(OMe)4", "ωB97M-V": 10.44, "PBE0-D3(BJ)": 9.88, "r²SCAN-D4": 9.4, "B2GP-PLYP-D3(BJ)": 10.26, "CCSD(T)": 10.69}], "agreement": {"margin": 0.05, "all methods": {"on_each_member's_sign": {"agree": 5, "disagree": 0}, "on_each_pair's_order": {"agree": 7, "disagree": 0, "too_close_to_tell": 3}}, "PBE0-D3(BJ) against ωB97M-V": {"on_each_member's_sign": {"agree": 5, "disagree": 0}, "on_each_pair's_order": {"agree": 9, "disagree": 0, "too_close_to_tell": 1}, "mean_difference": -0.408, "mean_absolute_difference_as_percent_of_the_mean_size": 4.0, "mean_absolute_difference_in_changes_between_members_as_percent_of_their_mean_size": 45.1}, "r²SCAN-D4 against ωB97M-V": {"on_each_member's_sign": {"agree": 5, "disagree": 0}, "on_each_pair's_order": {"agree": 7, "disagree": 0, "too_close_to_tell": 3}, "mean_difference": -0.744, "mean_absolute_difference_as_percent_of_the_mean_size": 7.3, "mean_absolute_difference_in_changes_between_members_as_percent_of_their_mean_size": 89.5}, "B2GP-PLYP-D3(BJ) against ωB97M-V": {"on_each_member's_sign": {"agree": 5, "disagree": 0}, "on_each_pair's_order": {"agree": 7, "disagree": 0, "too_close_to_tell": 3}, "mean_difference": -0.024, "mean_absolute_difference_as_percent_of_the_mean_size": 1.0, "mean_absolute_difference_in_changes_between_members_as_percent_of_their_mean_size": 49.4}, "CCSD(T) against ωB97M-V": {"on_each_member's_sign": {"agree": 5, "disagree": 0}, "on_each_pair's_order": {"agree": 9, "disagree": 0, "too_close_to_tell": 1}, "mean_difference": 0.238, "mean_absolute_difference_as_percent_of_the_mean_size": 2.3, "mean_absolute_difference_in_changes_between_members_as_percent_of_their_mean_size": 4.9}}}, {"quantity": "the adiabatic ionisation energy, in eV", "methods_and_checks": ["Single points in PySCF, in a triple-zeta basis with diffuse functions (quadruple zeta for CCSD(T)), on ωB97X-D3(BJ) structures, with a shared spin–orbit shift and, unless the value is vertical, zero-point energy. A member may never have been made. Each ion has the lowest form that any start reached. Other isomers weren't searched for, and may lie lower. The check that follows covers only the members that are marked as within it. On 34 measured adiabatic ionisation energies of main-group molecules (mostly small hydrides, halides and alkyls, and none of Ga, In, Sn or Zn), ωB97M-V is off by a mean of 0.16 eV (1.6%), which passes the limit of 3% that was set beforehand, as do its trends."], "members": [{"member": "SiMe4", "ωB97M-V": 9.32, "PBE0-D3(BJ)": 9.18, "r²SCAN-D4": 9.07, "B2GP-PLYP-D3(BJ)": 9.29, "CCSD(T)": 9.43}, {"member": "SiMe3(OMe)", "ωB97M-V": 9.21, "PBE0-D3(BJ)": 9.02, "r²SCAN-D4": 8.87, "B2GP-PLYP-D3(BJ)": 9.17, "CCSD(T)": 9.3}, {"member": "SiMe2(OMe)2", "ωB97M-V": 9.27, "PBE0-D3(BJ)": 9.08, "r²SCAN-D4": 8.91, "B2GP-PLYP-D3(BJ)": 9.21, "CCSD(T)": 9.35}, {"member": "SiMe(OMe)3", "ωB97M-V": 9.5, "PBE0-D3(BJ)": 9.19, "r²SCAN-D4": 8.94, "B2GP-PLYP-D3(BJ)": 9.5, "CCSD(T)": 9.71}, {"member": "Si(OMe)4", "ωB97M-V": 9.63, "PBE0-D3(BJ)": 9.3, "r²SCAN-D4": 9.02, "B2GP-PLYP-D3(BJ)": 9.6, "CCSD(T)": 9.82}], "agreement": {"margin": 0.05, "all methods": {"on_each_member's_sign": {"agree": 5, "disagree": 0}, "on_each_pair's_order": {"agree": 5, "disagree": 1, "too_close_to_tell": 4}}, "PBE0-D3(BJ) against ωB97M-V": {"on_each_member's_sign": {"agree": 5, "disagree": 0}, "on_each_pair's_order": {"agree": 8, "disagree": 0, "too_close_to_tell": 2}, "mean_difference": -0.232, "mean_absolute_difference_as_percent_of_the_mean_size": 2.5, "mean_absolute_difference_in_changes_between_members_as_percent_of_their_mean_size": 46.7}, "r²SCAN-D4 against ωB97M-V": {"on_each_member's_sign": {"agree": 5, "disagree": 0}, "on_each_pair's_order": {"agree": 5, "disagree": 1, "too_close_to_tell": 4}, "mean_difference": -0.424, "mean_absolute_difference_as_percent_of_the_mean_size": 4.5, "mean_absolute_difference_in_changes_between_members_as_percent_of_their_mean_size": 87.9}, "B2GP-PLYP-D3(BJ) against ωB97M-V": {"on_each_member's_sign": {"agree": 5, "disagree": 0}, "on_each_pair's_order": {"agree": 8, "disagree": 0, "too_close_to_tell": 2}, "mean_difference": -0.032, "mean_absolute_difference_as_percent_of_the_mean_size": 0.3, "mean_absolute_difference_in_changes_between_members_as_percent_of_their_mean_size": 12.1}, "CCSD(T) against ωB97M-V": {"on_each_member's_sign": {"agree": 5, "disagree": 0}, "on_each_pair's_order": {"agree": 8, "disagree": 0, "too_close_to_tell": 2}, "mean_difference": 0.136, "mean_absolute_difference_as_percent_of_the_mean_size": 1.4, "mean_absolute_difference_in_changes_between_members_as_percent_of_their_mean_size": 33.6}}}, {"quantity": "the peak of the total cross section for ionisation by electrons, in Å²", "methods_and_checks": ["The binary-encounter-Bethe (BEB) model, on PySCF's Hartree–Fock orbitals with its threshold moved to DFT's ionisation energy, or on G₀W₀'s levels from ωB97X-D3(BJ). Both have core potentials beyond Ne. On 13 measured peak cross sections of main-group molecules (etchants, CO2 and halides of Si, Ga, Ge and Sn), BEB on Hartree–Fock's levels is off by a mean of 1.54 Å² (20.6%), and it misses the limits that were set beforehand (20% in values, 50% in their differences, and 85% of those with the right sign). On those 13, BEB on G₀W₀'s levels is off by 22.7%, and misses the limits too. On 7 more (alcohols, oxides of nitrogen and C2H2), which are too few to judge, the two are off by 12.5% and 20.6%, or 16.1% and 19.5% with a rough value for SiMe4."], "members": [{"member": "SiMe4", "BEB on Hartree–Fock's levels": 15.5, "BEB on G₀W₀'s levels": 16.5}, {"member": "SiMe3(OMe)", "BEB on Hartree–Fock's levels": 15.9, "BEB on G₀W₀'s levels": 17.6}, {"member": "SiMe2(OMe)2", "BEB on Hartree–Fock's levels": 16.8, "BEB on G₀W₀'s levels": 18.8}, {"member": "SiMe(OMe)3", "BEB on Hartree–Fock's levels": 17.8, "BEB on G₀W₀'s levels": 20.2}, {"member": "Si(OMe)4", "BEB on Hartree–Fock's levels": 19.1, "BEB on G₀W₀'s levels": 21.5}], "agreement": {"BEB on G₀W₀'s levels against BEB on Hartree–Fock's levels": {"on_each_member's_sign": {"agree": 5, "disagree": 0}, "on_each_pair's_order": {"agree": 10, "disagree": 0}, "mean_difference": 1.9, "mean_absolute_difference_as_percent_of_the_mean_size": 11.2, "mean_absolute_difference_in_changes_between_members_as_percent_of_their_mean_size": 38.5}}}, {"quantity": "the mean static electronic polarisability, in Å³", "methods_and_checks": ["ωB97M-V without its VV10 term, in PySCF, with all electrons in x2c-TZVPPall and diffuse functions. The polarisability is the electronic part alone, from the dipole in small static fields. The check that follows covers only the members that are marked as within it. On 16 measured polarisabilities (of hydrides, halides, three metallocenes and OsO4), ωB97M-V is off by a mean of 0.31 Å³ (3.6%), which passes the limit of 6% that was set beforehand, as do its trends."], "members": [{"member": "SiMe4", "ωB97M-V": 11.6}, {"member": "SiMe3(OMe)", "ωB97M-V": 11.9}, {"member": "SiMe2(OMe)2", "ωB97M-V": 12.3}, {"member": "SiMe(OMe)3", "ωB97M-V": 12.7}, {"member": "Si(OMe)4", "ωB97M-V": 13.1}]}]}